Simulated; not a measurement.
{"material": "Im-3m W(110) on Fm-3m LaBi(100)", "family": "joints between two conductors", "design": {"substrate": "LaBi", "film": "W", "fit": 1}, "method": "One abrupt interface between two stoichiometric slabs in vacuum, at 0 K, with the film strained to the substrate. Indices are on the axes of each space group's standard setting. Each crystal was relaxed beforehand in r²SCAN+rVV10 in VASP. The learned potential PET-MAD ranked its faces and endings, and with D3 chose the arrangement, and but for magnetic metals and some other magnets set the film's thinning and inner displacements and each slab's far face, which DFT holds as they are. r²SCAN+rVV10 in our DFT code (PAW, 480 eV, dipole correction) relaxed up to 6 Å on each side of the interface, and the same atoms of each slab alone, for up to three pairs of endings. The values are those of the pair with the highest work of separation less the cost of its two cuts, which is the potential's less what the bare slabs gain in DFT.", "check_against_measurements": {"summary": "The works were compared with published values for 30 pairs. The 6 pairs of solid elements, whose values rest on estimated surface energies, were 0.27 J/m² off (root mean square), but the 24 of a metal on a carbide, nitride or boride, mostly measured as liquid drops and then raised by 28% (the median by which the solid metals' calculated surface energies exceed their liquids' measured surface tensions), were 1.3 J/m² too high on average, and their differences hardly beat predicting none (1.15 against 1.26 J/m²). The work functions of 41 faces, nearly all of elements, were 0.31 eV off, and 0.11 eV too low on average. Works between other compounds, and the distance, are unchecked. About a fifth of the library was added after this comparison: most of its magnets, ordered alloys and semimetals, every crystal of over 24 atoms, and those with Pr, Nd or a noble gas.", "properties": {"work of separation": {"bar": "missed, with an error in a change of 1.18 J/m², against a bar of 0.45 and 1.44 for predicting no change", "least_change_taken_as_resolved": "1.45 J/m²"}, "contact potential": {"bar": "missed, with an error in a change of 0.41 eV, against a bar of 0.30 and 0.82 for predicting no change", "least_change_taken_as_resolved": "0.45 eV"}}}, "warnings": ["Nothing tests how far the two crystals would react in time, or whether this interface could be grown. Other faces, endings or oxygen contents can give very different values."], "caution": "Some of these results are doubtful; see the notes after them.", "substrate": {"formula": "LaBi", "space_group": "Fm-3m", "lattice_lengths_A": [6.63, 6.63, 6.63], "face": "(100)", "cells_in_the_ending": 1, "outer_planes_before_relaxing": "LaBi, LaBi at 3.3 Å", "on_the_relaxed_bare_face": "each element's outermost atom lies at a depth of 0.0 Å for Bi and 0.2 Å for La", "bare_work_function_eV": 3.82}, "film": {"formula": "W", "space_group": "Im-3m", "lattice_lengths_A": [3.159, 3.159, 3.159], "face": "(110)", "cells_in_the_ending": 1, "outer_planes_before_relaxing": "W, W at 2.2 Å", "note": "The lattice lengths are the unstrained crystal's, and the bare levels the strained film's.", "bare_work_function_eV": 4.84}, "fit": "6 cells of W(110) on 2 of LaBi(100), with [1-10] along [011], in 44.0 Å² and 52 atoms; the film is strained by +5.0% and −1.1% in the plane and −1.2% along its normal", "values": {"work_of_separation_J_per_m2": 2.16, "shortest_distance_across_A": 2.86, "contact_potential_eV": 1.02}, "standard_errors": {"contact_potential_eV": 0.09}, "definitions": {"work_of_separation_J_per_m2": "The energy to part the interface into two relaxed slabs, with the film still strained.", "shortest_distance_across_A": "The shortest distance between an atom of the substrate and one of the film.", "contact_potential_eV": "The film's work function less the substrate's, on the bare faces that join.", "standard_errors": "Rough allowances for tied endings, a field in a slab, charge in r²SCAN's bands or a semimetal's gap on the k-mesh. They aren't statistical, and leave out the method's own error."}, "search": ["the learned potential PET-MAD, with D3's dispersion, relaxed 32 placings, and has a work of separation of 2.37 J/m² for this one", "LaBi ends, before relaxing and in one cell of its face, in LaBi, LaBi at 3.3 Å"], "other_endings": [], "bonding": "shortest distance across 2.86 Å (W–Bi, the film's atom first); contacts within 1.17 times their covalent radii and 0.7 Å of both atoms' shortest: W–Bi 13.6 per nm² at 2.86–3.14 Å, W–La 9.1 per nm² at 3.15–3.16 Å", "structure": {"cell_A": [[4.688, 0.0, 0.0], [0.0, 9.376, 0.0], [0.0, 0.0, 38.4]], "symbols": "La Bi La Bi La Bi La Bi La Bi La Bi La Bi La Bi W W W W W W W W W W W W W W W W W W W W W W W W W W W W W W W W W W W W", "substrate_atoms": 16, "positions_from_the_learned_potential_A": [[2.34, 2.36, 7.57], [4.68, 0.02, 7.43], [4.69, 0.01, 10.72], [2.34, 2.35, 10.78], [2.36, 2.34, 14.04], [0.0, 9.37, 14.04], [0.03, 9.31, 17.27], [2.47, 2.28, 17.55], [2.34, 7.05, 7.57], [4.68, 4.7, 7.43], [4.69, 4.7, 10.72], [2.34, 7.04, 10.78], [2.34, 7.03, 14.03], [0.0, 4.69, 14.04], [0.02, 4.63, 17.27], [2.27, 6.97, 17.55], [3.55, 2.29, 30.97], [3.55, 0.72, 28.85], [3.55, 2.29, 26.65], [3.55, 0.72, 24.44], [3.52, 2.29, 22.22], [3.54, 0.76, 20.07], [1.21, 3.85, 30.97], [1.21, 2.29, 28.85], [1.21, 3.85, 26.65], [1.2, 2.29, 24.44], [1.2, 3.85, 22.24], [1.11, 2.29, 20.06], [3.55, 5.41, 30.97], [3.55, 3.85, 28.85], [3.55, 5.41, 26.65], [3.55, 3.85, 24.44], [3.57, 5.41, 22.23], [3.54, 3.82, 20.07], [1.21, 6.97, 30.97], [1.21, 5.41, 28.85], [1.21, 6.98, 26.65], [1.21, 5.41, 24.44], [1.25, 6.97, 22.22], [1.22, 5.45, 20.07], [3.55, 8.54, 30.97], [3.55, 6.97, 28.85], [3.55, 8.54, 26.65], [3.56, 6.97, 24.44], [3.57, 8.54, 22.24], [3.66, 6.98, 20.06], [1.21, 0.72, 30.97], [1.21, 8.54, 28.85], [1.21, 0.72, 26.65], [1.21, 8.54, 24.44], [1.19, 0.72, 22.24], [1.22, 8.5, 20.07]], "relaxed_positions_A": [[2.34, 2.36, 7.57], [4.68, 0.02, 7.43], [4.69, 0.01, 10.72], [2.34, 2.35, 10.78], [2.36, 2.33, 14.06], [0.01, 9.37, 14.02], [0.02, 9.34, 17.29], [2.45, 2.3, 17.56], [2.34, 7.05, 7.57], [4.68, 4.7, 7.43], [4.69, 4.7, 10.72], [2.34, 7.04, 10.78], [2.35, 7.02, 14.06], [0.01, 4.68, 14.02], [0.02, 4.65, 17.29], [2.28, 6.99, 17.56], [3.55, 2.29, 30.96], [3.55, 0.73, 28.85], [3.55, 2.29, 26.64], [3.54, 0.73, 24.44], [3.52, 2.29, 22.22], [3.51, 0.77, 20.09], [1.2, 3.86, 30.96], [1.2, 2.29, 28.85], [1.2, 3.86, 26.64], [1.19, 2.29, 24.44], [1.18, 3.85, 22.24], [1.1, 2.3, 20.07], [3.55, 5.42, 30.96], [3.55, 3.86, 28.85], [3.55, 5.42, 26.64], [3.54, 3.86, 24.44], [3.57, 5.42, 22.24], [3.52, 3.82, 20.09], [1.2, 6.98, 30.96], [1.2, 5.42, 28.85], [1.2, 6.98, 26.64], [1.21, 5.42, 24.44], [1.23, 6.98, 22.22], [1.23, 5.46, 20.08], [3.55, 8.54, 30.96], [3.55, 6.98, 28.85], [3.55, 8.54, 26.64], [3.56, 6.98, 24.43], [3.57, 8.54, 22.24], [3.65, 6.98, 20.07], [1.2, 0.73, 30.96], [1.2, 8.54, 28.85], [1.2, 0.73, 26.64], [1.21, 8.54, 24.44], [1.18, 0.74, 22.24], [1.23, 8.5, 20.08]], "largest_force_eV_per_A": 0.033}, "notes_on_the_results": {"warnings": ["LaBi has few states at its Fermi level, which its faces, strain or doping can therefore move, and it's calculated without spin–orbit coupling. On this k-mesh its slab shows a gap of 0.19 eV, within which that level is unsure, and the standard errors allow half of it."]}, "run_times": ["structure search with the learned potential PET-MAD and D3 (52 atoms): 108 s on 16 vCPUs (AMD EPYC).", "r²SCAN+rVV10 relaxation of a slab in our DFT code, 3 runs (16 to 52 atoms): 32 to 125 s each on 16 vCPUs (AMD EPYC, Intel Xeon).", "r²SCAN+rVV10 single point of a slab in our DFT code, 3 runs (16 to 52 atoms): 51 to 1,057 s each on 16 vCPUs (AMD EPYC, Intel Xeon)."]}